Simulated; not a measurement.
{"formula": "MgMnF4", "space_group": "Cm", "property": "relaxed structure and formation energy", "method": {"name": "r²SCAN+U (U = 1.7 eV on Mn)", "program": "dft", "known_error": "On oxides and halides with a U in our tests, it missed measured formation enthalpies by 0.03 eV per atom and volumes by 1% on average. Its competing phases and elements may have used any of our builds. Put on one zero, their energies agreed within 0.13 meV per atom in nine of ten, but about one magnetic run in fifty ended in another state."}, "notes": ["A learned potential took the relaxation's first steps, and DFT finished it. No distortion of lower symmetry was looked for, except any that an order of spins or orbitals brings, so the crystal may be unstable against one.", "The hull is built from a list of measured and predicted phases of these elements, in the same method. Most of those were relaxed by a learned potential and then loosely by DFT, which in a few left the potential's cell as it was.", "The energies of the metals with a U, and of O₂, F₂ and Cl₂, each have a shift that is fitted to measured formation enthalpies.", "In our tests on fluorides of Cr and Co, the method favoured the metal's higher valence by about 0.2 eV per metal atom, which bears on the energy above the hull.", "A label such as Mg1 counts that element's sites, in the structure's order.", "The formation energy is relative to hcp Mg, Mn's fitted energy and F₂'s fitted energy.", "In our tests on five chlorides and bromides, the gap in r²SCAN with a U was up to 1.5 eV too narrow. We have tested no fluoride, whose gap may be several eV too narrow.", "r²SCAN+U can choose the wrong magnetic order, or give one to a crystal that really has none."], "values": {"formation_energy_eV_per_atom": -3.344, "energy_above_hull_meV_per_atom": 58, "band_gap_eV": 4.72, "gap_is_direct": false, "least_direct_gap_eV": 4.81, "density_g_per_cm3": 3.77, "volume_Å3_per_atom": 11.38, "magnetic_order": "antiferromagnetic", "kind_of_order_is_decided_in_this_method": true, "net_moment_μB_per_formula_unit": 0.0, "dimensions_of_bonding": 3, "is_polar": true, "nearest_neighbours_Å": {"Mg–F": 1.98, "Mn–F": 2.05}, "neighbours": {"Mg1 and Mg2": "6 F at 1.98 to 2.11 Å [MgF₆ octahedron, angles 78 to 105°]", "Mn": "8 F (4 at 2.05 to 2.07 and 4 at 2.34 to 2.77 Å)", "F1, F3 and F5": "1 Mg at 2.02 to 2.04 Å and 2 Mn at 2.05 to 2.07 Å", "F2 and F4": "2 Mg at 1.98 to 2.11 Å (126 to 127° apart) and 2 Mn at 2.48 to 2.57 Å", "F6": "2 Mg at 1.98 and 2.08 Å (126° apart) and 2 Mn at 2.34 and 2.77 Å"}, "shortest_distances_of_other_pairs_Å": {"Mg–Mn": 3.36, "Mn–Mn": 3.47, "Mg–Mg": 3.61}, "lowest_mixture_of_other_formulas": [{"formula": "MgF2", "space_group": "P4_2/mnm", "share_of_atoms": 0.5, "formation_energy_eV_per_atom": -3.849, "structure_is_from": "the Materials Project"}, {"formula": "MnF2", "space_group": "P4_2/mnm", "share_of_atoms": 0.5, "formation_energy_eV_per_atom": -2.953, "structure_is_from": "the Materials Project"}], "energy_above_that_mixture_meV_per_atom": 58}, "structure": {"cell": {"a": 7.172, "b": 7.113, "c": 6.311, "beta": 121.95}, "sites": [["Mg", "2a", 0, 0, 0], ["Mg", "2a", 0.4398, 0, 0.8794], ["Mn", "4b", 0.4488, 0.2564, 0.4374], ["F", "2a", 0.1128, 0, 0.6183], ["F", "2a", 0.3246, 0, 0.1032], ["F", "2a", 0.5216, 0, 0.6157], ["F", "2a", 0.7682, 0, 0.1088], ["F", "4b", 0.1177, 0.2075, 0.2585], ["F", "4b", 0.3971, 0.2806, 0.7723]], "relaxed_in": "r²SCAN+U (U = 1.7 eV on Mn)", "before_relaxation": {"source": "a calculated one from the Alexandria database", "space_group": "Cm", "cell": {"a": 7.273, "b": 7.221, "c": 6.402, "beta": 121.87}, "sites": [["Mg", "2a", 0, 0, 0], ["Mg", "2a", 0.4392, 0, 0.8796], ["Mn", "4b", 0.4484, 0.2563, 0.4378], ["F", "2a", 0.1112, 0, 0.6189], ["F", "2a", 0.3239, 0, 0.1028], ["F", "2a", 0.5213, 0, 0.6166], ["F", "2a", 0.7678, 0, 0.1095], ["F", "4b", 0.1171, 0.2079, 0.2581], ["F", "4b", 0.3969, 0.2806, 0.7725]]}}, "notes_on_the_results": {"notes": ["Through its 6 F, each Mg shares edges with 4 Mn, and corners with 4 Mg (Mg–F–Mg 126 to 127°) and 4 Mn. Through its 8 F, Mn shares edges with 4 Mg and 4 Mn, and corners with 4 Mg.", "Another structure of this formula, one from Alexandria in space group P2_1/c, lies 51 meV per atom below the crystal. That structure has a formation energy of −3.395 eV per atom and 12.0 Å³ per atom, and is listed with 12 atoms in its primitive cell. On its own mesh of k-points, that structure's gap is 4.4 eV in r²SCAN+U (a full calculation may find another magnetic order, and a gap that differs by about 1 eV).", "Occupations of the d shells' natural orbitals, out of 1 for each spin, with U = 1.7 eV on Mn: Mn, majority 1.00 × 4, 0.99 and minority 0.06 × 2, 0.04, 0.03, 0.02.", "The band gap is indirect, from the zone-boundary point k = (0, 0, 0.5) to Γ. The least direct gap lies at Γ. Here k is in the reciprocal axes of the conventional cell."]}, "run_times": {"relaxation_and_ground_state": ["The learned potential PET-OMat, first guess at the structure, which DFT may not use (12 atoms): 11 s on 4 vCPUs (AMD EPYC).", "r²SCAN+U single point, 11 runs (spin-polarised): from 7 s (12 atoms, 45 k-points, light settings) to 28 s (24 atoms, 24 k-points, light settings) on 4 vCPUs, summing to 2.9 min.", "r²SCAN+U single point (24 atoms, 24 k-points, spin-polarised, light settings): 9 s on 16 vCPUs (AMD EPYC).", "r²SCAN+U relaxation, 4 runs (12 atoms, spin-polarised): from 8 s (75 k-points, 4 steps) to 62 s (288 k-points, 4 steps) on 16 vCPUs (AMD EPYC), summing to 1.8 min.", "r²SCAN+U single point with band energies, 2 runs (12 atoms, 288 k-points, spin-polarised): 26 s (bands at 14 k-points) and 43 s (bands at 226 k-points) on 16 vCPUs (Intel Xeon).", "Together these used 62 vCPU-minutes."]}}